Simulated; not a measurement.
{"formula": "Er2HfS5", "space_group": "Pnma", "property": "point defect", "of": {"defect": "interstitial H"}, "method": {"name": "r²SCAN supercell at one k-point, searched from several starting structures in PBEsol, corrected for its size, and set against HSE06's band edges", "program": "VASP 6.6.1, with our DFT code for the band edges and the permittivity, and pydefect 0.10.1 for the correction", "known_error": "Hydrogen's levels were 0.07 eV from measured ones on average in eight semiconductors; formation energies were 0.5 eV off for Schottky and Frenkel pairs, nearly all in halides, and a like calculation of neutral oxygen vacancies was 0.8 eV off."}, "notes": ["Charges from +1 to −1 were calculated, in a supercell of 64 atoms whose images lie 10.5 Å apart. There, at one mean-value k-point, away from Γ, VASP relaxed eleven defect structures with PBEsol, and then, with r²SCAN, the best at each charge that the defect held. A relaxation stops, often at its first step in the second functional, once it is predicted to gain under 4 meV more in the first or 8 meV in the second, and that gain is counted. One that runs out of steps may have up to 50 meV left. The size correction (after Kumagai and Oba) uses a static permittivity of 16.8 to 19.1 by axis.", "H₂ is taken as no richer than at 1000 K and 1 bar, and all else is at 0 K. Steam and hydrogen's other gaseous compounds are counted only as solids at 0 K, so in a crystal that hydrogen reduces easily the true formation energy is higher.", "Only its likeliest places were calculated, so a lower one may have been missed. Only the nearest neighbours are listed, so longer bonds may be left out.", "The remaining notes are on the crystal's structure and ground state.", "Er is calculated as trivalent, with its 4f electrons held in the core, so their moment and levels are left out. Its PAW file is pslibrary's, regenerated with an added f projector that was set by agreement with VASP.", "The gap in r²SCAN is typically 20 to 30% too narrow, by our tests.", "The ground state's values with spin–orbit coupling are our DFT code's without it, plus the changes that VASP finds in r²SCAN, since our DFT code can't add it with our PAW files that hold 4f electrons in the core."], "values": {"host_band_gap_eV": 2.08, "stable_charges": [1, -1], "transition_levels": [{"charges": "+1/-1", "above_valence_band_eV": 1.5, "below_conduction_band_eV": 0.58}], "formation_energy_with_fermi_level_at_valence_band_top_eV": {"+1": 0.32, "-1": 3.31}, "formation_energy_with_fermi_level_in_mid_gap_eV": 1.36, "growth_for_these_energies": {"favours_the_defect": "most", "chemical_potentials_from_elements_at_0_K_eV": {"H": -0.71}, "in_equilibrium_with": ["H₂ gas at 1000 K and 1 bar"]}}, "structure": {"cell": {"a": 11.498, "b": 7.657, "c": 7.207}, "sites": [["Er", "8d", 0.1793, 0.003, 0.0191], ["Hf", "4c", 0.4951, 0.25, 0.0757], ["S", "4c", 0.2078, 0.25, 0.3081], ["S", "4c", 0.3193, 0.25, 0.8299], ["S", "4c", 0.497, 0.25, 0.4485], ["S", "8d", 0.0956, 0.036, 0.6598]], "relaxed_in": "r²SCAN", "starting_structure": "a calculated one from the Materials Project"}, "ground_state": {"method": "r²SCAN", "program": "our DFT code", "energy_above_hull_meV_per_atom": 25, "magnetic_order_without_4f_moments": "none"}, "notes_on_the_results": {"notes": ["Aligned by the mean electrostatic potential, HSE06's valence-band top lies 0.35 eV below r²SCAN's, and its conduction-band bottom 0.12 eV above r²SCAN's, whose gap is 1.60 eV with the supercell's settings. These values leave out spin–orbit coupling, which narrows the ground state's gap by 0.05 eV. The 4f electrons of Er are held in the core, so any band edge, level or trapping that they would bring is left out. Unless it is said below, a deep level stays put while those edges move, so its depth changes by that edge's shift.", "The level (+1/−1) takes more than one electron at once (negative U), and there the charge 0 lies 0.55 eV higher by a hydrogen-like estimate.", "At a charge of +1, it has 1 S at 1.36 Å. At a charge of −1, it has 1 Hf at 1.91 Å and 1 Er at 2.04 Å."]}, "run_times": {"this_property": ["Our DFT code, r²SCAN single point (32 atoms, 18 k-points): 33 s on 4 vCPUs (Intel Xeon).", "Our DFT code, HSE06 single point (32 atoms, 18 k-points): 3.0 min on 32 vCPUs (Intel Xeon).", "Our DFT code, r²SCAN single point with band energies (32 atoms, 32 k-points, bands at 4 k-points): 16 s on 16 vCPUs (AMD EPYC).", "Our DFT code, r²SCAN DFPT Γ-point phonons, permittivity and Born charges with their ground state (32 atoms, 24 k-points, 144-point k-mesh for the field's response in a reduced basis): 31 min on 16 vCPUs (AMD EPYC).", "pydefect, finite-size charge corrections, 11 runs: 2 to 3 s each on 4 vCPUs (AMD EPYC), summing to 27 s.", "Its runs, timed or not, include those on the perfect crystal, and any on an element, but not those behind its hull of competing phases."]}}